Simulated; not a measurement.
{"formula": "Sc4CoPd2", "space_group": "R-3m", "property": "altermagnetism and spin splitting", "method": {"name": "r²SCAN", "program": "dft", "known_error": "Its classing of a given order agreed with a second analysis for all 137 antiferromagnets in our tests, so it is as sure as the calculated order and structure."}, "notes": ["The remaining notes are on the crystal's structure and ground state.", "r²SCAN puts the magnetic metals Cr, Fe and Co too low in energy beside many of their compounds, so one that has been made can seem unstable, most of all where that element is among its competing phases.", "A non-collinear magnetic order, of which none was calculated, may be lower.", "r²SCAN can give a metal moments that are too large, or that the real one lacks, and can choose the wrong order."], "values": {"is_altermagnet": false, "largest_spin_moment_within_a_sphere_μB": 1.2}, "structure": {"cell": {"a": 4.555, "c": 22.385}, "sites": [["Sc", "6c", 0, 0, 0.1235], ["Sc", "6c", 0, 0, 0.3745], ["Co", "3a", 0, 0, 0], ["Pd", "6c", 0, 0, 0.2519]], "relaxed_in": "r²SCAN", "starting_structure": "a guess, made by putting other elements into a known structure and scaling its cell"}, "ground_state": {"method": "r²SCAN", "program": "dft", "energy_above_hull_meV_per_atom": 91, "magnetic_order": "antiferromagnetic"}, "notes_on_the_results": {"notes": ["In the calculated order, spins are opposed in 2/3 of the Co–Co pairs at 4.55 Å. The real crystal's pattern can be another.", "It isn't an altermagnet, since a translation takes one spin's atoms to the other's, which makes the two spins' bands the same at every k-point. None of the orders that were searched is one."]}}